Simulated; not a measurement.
{"formula": "SrAl2As2O7", "space_group": "R32", "property": "Raman spectrum", "method": {"name": "harmonic modes at Γ, from force constants, Born charges and Raman tensors by perturbation theory in r²SCAN, with Placzek's formula for a powder's areas at 532 nm and 300 K, off resonance", "program": "The DFT code, with our own scripts for the modes, their symmetries and their areas", "known_error": "In our tests on 40 insulators, half of 110 measured Raman lines were met within 1.4%, and nine in ten within 7%; the line of largest area was the one that is measured strongest in 8 of 10 crystals (whose spectra we took from memory), and no efficiency was set against a measured one."}, "notes": ["Strongest means of largest area. Widths aren't calculated, and a narrow line may stand taller.", "Only a few kinds of bond are examined in naming a mode's motion, so it may also stretch others.", "Stability away from Γ wasn't calculated.", "The remaining notes are on the crystal's structure and ground state.", "The gap in r²SCAN is typically 20 to 30% too narrow, by our tests."], "caution": "Some of these results are doubtful; see the notes after them.", "values": {"lines_allowed_by_symmetry": 16, "strongest_line_cm-1": 471, "strongest_line_percent_of_area": 23, "strongest_line_efficiency_1e-9_per_cm_per_sr": 50, "total_efficiency_1e-9_per_cm_per_sr": 220, "lines": [{"frequency_cm-1": 56, "symmetry": "E", "area_percent_of_strongest": 12, "kinetic_energy_and_motion": "As 49%, O 38%"}, {"frequency_cm-1": 114, "symmetry": "E", "area_percent_of_strongest": 25, "kinetic_energy_and_motion": "Sr 62%, As 19%, O 18%"}, {"frequency_cm-1": 133, "symmetry": "E", "area_percent_of_strongest": 2, "kinetic_energy_and_motion": "O 69%"}, {"frequency_cm-1": 154, "symmetry": "A1", "area_percent_of_strongest": 29, "kinetic_energy_and_motion": "As 72%, O 28%"}, {"frequency_cm-1": 244, "symmetry": "E", "area_percent_of_strongest": 2, "kinetic_energy_and_motion": "O 76%, As 15%"}, {"frequency_cm-1": 265, "symmetry": "A1", "area_percent_of_strongest": 19, "kinetic_energy_and_motion": "O 91%"}, {"frequency_cm-1": 273, "symmetry": "E", "area_percent_of_strongest": 21, "kinetic_energy_and_motion": "O 84%"}, {"frequency_cm-1": 382, "symmetry": "E", "area_percent_of_strongest": 2, "kinetic_energy_and_motion": "O 53%, Al 34%"}, {"frequency_cm-1": 394, "symmetry": "E", "area_percent_of_strongest": 8, "kinetic_energy_and_motion": "O 59%, Al 33%"}, {"frequency_cm-1": 471, "symmetry": "A1", "area_percent_of_strongest": 100, "kinetic_energy_and_motion": "Al 50%, O 43%"}, {"frequency_cm-1": 576, "symmetry": "E", "area_percent_of_strongest": 51, "kinetic_energy_and_motion": "O 66%, Al 18%, As 16%; stretches As–O"}, {"frequency_cm-1": 592, "symmetry": "E", "area_percent_of_strongest": 27, "kinetic_energy_and_motion": "O 68%, Al 16%, As 16%; stretches As–O"}, {"frequency_cm-1": 707, "symmetry": "E", "area_percent_of_strongest": 7, "kinetic_energy_and_motion": "O 71%, Al 28%; stretches Al–O"}, {"frequency_cm-1": 709, "symmetry": "E", "area_percent_of_strongest": 1, "kinetic_energy_and_motion": "O 71%, Al 28%; stretches Al–O"}, {"frequency_cm-1": 727, "symmetry": "A1", "area_percent_of_strongest": 69, "kinetic_energy_and_motion": "O 49%, Al 43%"}, {"frequency_cm-1": 804, "symmetry": "A1", "area_percent_of_strongest": 63, "kinetic_energy_and_motion": "O 89%; stretches As–O and Al–O"}], "optical_modes_by_where_symmetry_allows_them": {"Raman": "5A1", "infrared": "6A2", "Raman and infrared": "11E"}, "mean_electronic_permittivity": 2.94}, "structure": {"cell": {"a": 5.2, "c": 23.623}, "sites": [["Sr", "3a", 0, 0, 0], ["Al", "6c", 0, 0, 0.4283], ["As", "6c", 0, 0, 0.2284], ["O", "3b", 0, 0, 0.5], ["O", "18f", 0.0123, 0.4052, 0.9334]], "relaxed_in": "r²SCAN", "starting_structure": "a calculated one from the Open Quantum Materials Database"}, "ground_state": {"method": "r²SCAN", "program": "dft", "energy_above_hull_meV_per_atom": 1, "magnetic_order": "none"}, "notes_on_the_results": {"notes": ["The line at 727 cm⁻¹ is 69% as strong as the strongest, so the calculation's error could make them change places.", "In the vibration at 471 cm⁻¹, with the largest move of an atom taken as 0.1 Å, the first-order changes of length include +0.02 to +0.10 Å for Al–O (1.69 to 1.77 Å long, and changing most at 1.69), +0.02 Å for As–O (1.79 Å long) and −0.05 Å for Sr–O (2.60 Å long).", "For the three strongest lines, the sites with at least 15% of the kinetic energy are: Al (50%) and O2 (43%) in the A1 line at 471 cm⁻¹; O2 (49%) and Al (43%) in the A1 line at 727 cm⁻¹; O2 (89%) in the A1 line at 804 cm⁻¹. An element's sites are numbered in the structure's order.", "Polar modes are given at their transverse frequencies, with only the Raman area that is scattered within about 15 cm⁻¹ of those. Their longitudinal and oblique waves scatter at other frequencies, up to 1087 cm⁻¹, and are left out of the lines, the total and the shares."]}, "run_times": {"this_property": ["r²SCAN DFPT Γ-point phonons, permittivity and Born charges with their ground state (12 atoms, 49 k-points, further k-points of its own for the field's response): 20 s on 16 vCPUs (AMD EPYC).", "r²SCAN DFPT Raman tensors and χ⁽²⁾ with their ground state (12 atoms, 3×3×3 k-mesh, 4×4×4 k-mesh for the density and further k-points of its own for the field's response): 21 s on 16 vCPUs (AMD EPYC).", "Together these used 11 vCPU-minutes."]}}